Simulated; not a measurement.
{"formula": "K2FeIrO6", "space_group": "Fm-3m", "property": "plasma frequency and Fermi velocity", "method": {"name": "r²SCAN+U (U = 2.5 eV on Fe)", "program": "The DFT code and BoltzTraP2 26.3.1", "known_error": "In our tests on 28 metals, its plasma frequencies missed the measured ones by 13% in the median and were mostly too high, most of all in the magnets Fe and FeSn, at 1.7 and 2.6 times the measured."}, "notes": ["BoltzTraP2 interpolated the bands from 266 irreducible k-points. The sums over the Fermi surface are at 300 K, without spin–orbit coupling, averaged over magnetic domains. The plasma frequency is Drude's, unscreened. All electrons are taken to have one mean free path λ, which isn't calculated. Correlations that make electrons heavier are left out.", "These figures depend on the U, and this method can leave a real Mott insulator metallic.", "These are the figures of the magnetic order that is given, and can change much with that order.", "The remaining notes are on the crystal's structure and ground state.", "The magnetic orders were compared without spin–orbit coupling, which is strong on Ir, and can change which is lowest.", "r²SCAN+U can choose the wrong magnetic order, or give one to a crystal that really has none."], "caution": "The crystal's structure or ground state is in some doubt; see the notes after the results.", "structure": {"cell": {"a": 7.833}, "sites": [["K", "8c", 0.25, 0.25, 0.25], ["Fe", "4a", 0, 0, 0], ["Ir", "4b", 0.5, 0.5, 0.5], ["O", "24e", 0.2576, 0, 0]], "relaxed_in": "r²SCAN+U (U = 2.5 eV on Fe)", "starting_structure": "a calculated one from the Open Quantum Materials Database"}, "values": {"plasma_frequency_eV": 1.75, "rms_fermi_velocity_1e5_m_per_s": 1.81, "resistivity_times_mean_free_path_1e-16_ohm_m2": 30.9}, "ground_state": {"method": "r²SCAN+U", "program": "dft", "energy_above_hull_meV_per_atom": 40, "magnetic_order": "antiferromagnetic"}, "notes_on_the_results": {"notes": ["On their own k-mesh, these sums have 0.43 states per eV and atom at the Fermi level.", "The remaining notes are on the crystal's structure and ground state.", "In its magnetic order, a distortion shifts atoms by up to 0.07 Å, which is averaged out in the structure that is given.", "The crystal comes out as a metal with its U, which suits insulators: a U favours moments, and an order of charges or orbitals that would open a gap can be missed."]}, "run_times": {"this_property": ["r²SCAN+U single point with band energies, 5 runs (20 atoms, 512 k-points, spin-polarised): from 47 s (bands at 42 k-points) to 2.6 min (bands at 320 k-points) on 16 vCPUs (Intel Xeon), summing to 8.8 min.", "BoltzTraP2, band interpolation and Boltzmann transport, 3 runs (20 atoms, 12 bands): from 4 s (98 irreducible k-points) to 5 s (42 irreducible k-points) on 4 vCPUs (AMD EPYC), summing to 13 s.", "Together these used 2.4 vCPU-hours."]}}